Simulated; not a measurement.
{"formula": "La2NiSnO6", "space_group": "R-3", "property": "orbital make-up of the electronic states", "method": {"name": "r²SCAN+U (U = 2.4 eV on Ni), with Löwdin's projections of the states", "program": "our DFT code", "known_error": "In our tests on eleven compounds of Cr to Ni, VASP's U, which acts on other orbitals than our DFT code's, gave the d states 1 to 9 points more of the valence edge, in one made the lowest empty state another band's, and moved the d states' centre up by up to 0.4 eV and the anion's p down by up to 0.6 in the five where those were compared, while another choice of orbitals often changes a share by 10 to 60% of itself."}, "notes": ["Our DFT code projects the states on free atoms' orbitals, made orthogonal by Löwdin's method, and our own script averages over energy, so counts and shares are approximate.", "A shell's centre is the mean energy of the middle 80% of its filled states, over all its element's atoms, and its marks are the means around their 10% and 90% points. Its count includes its share of the bonds, so a formally empty shell has one too.", "What a shell has below the lowest energy that is counted, as in the 2s bands of N, O and F, is left out, so its count can be short.", "Energies are from the valence-band top, and states are counted down to −12 eV, or −17 for Sn 5s. A shell may have gaps between its marks, so its centre is a mean and needn't be a level. Weight in a distant band can pull a mark far out, and the centre too.", "The U lowers the filled states of the shell that it acts on and raises the empty ones, so these figures depend on its size.", "The shares of the highest filled and the lowest empty state are means over any states that are degenerate with them. Those within 0.3 eV can differ, since a flatter band nearby can outweigh that state.", "The rest of the states lies in shells that aren't named, such as most elements' outer s, or in no orbital, as between the atoms. Most metals' empty p shells aren't projected on, so their neighbours' counts and shares take in part of that weight.", "The d shell of La is wide enough to take in part of the neighbours' states, so its weight in the filled states can be too high.", "The f shell of La is empty in the free atom, so its count is mixed in from other states, and its weight in the filled states depends much on the projection.", "r²SCAN puts the empty f levels of La too low, so their share of the lowest empty states can be too high.", "These states are calculated without spin–orbit coupling, which would split Sn 5p.", "The remaining notes are on the crystal's structure and ground state.", "In our tests on oxides of divalent Mn or Ni, the gap in r²SCAN with a U was mostly too narrow, by up to 1.8 eV.", "r²SCAN+U can choose the wrong magnetic order, or give one to a crystal that really has none."], "caution": "The crystal's structure or ground state is in some doubt; see the notes after the results.", "values": {"filled_shells": {"La 5d": {"electrons_per_atom": 1.2, "centre_eV": -2.95, "lower_mark_eV": -5.0, "upper_mark_eV": -1.4}, "La 4f": {"electrons_per_atom": 0.2, "centre_eV": -2.18, "lower_mark_eV": -4.3, "upper_mark_eV": -1.0}, "Ni 3d": {"electrons_per_atom": 8.2, "centre_eV": -2.61, "lower_mark_eV": -4.9, "upper_mark_eV": -0.8}, "Sn 5s": {"electrons_per_atom": 0.6, "centre_eV": -6.9, "lower_mark_eV": -7.8, "upper_mark_eV": -4.0}, "Sn 5p": {"electrons_per_atom": 0.8, "centre_eV": -4.29, "lower_mark_eV": -5.4, "upper_mark_eV": -2.1}, "O 2p": {"electrons_per_atom": 5.0, "centre_eV": -2.52, "lower_mark_eV": -5.0, "upper_mark_eV": -1.0}}, "shares_within_0.3_eV_of_the_valence_band_top_percent": {"O 2p": 71, "Ni 3d": 24, "La 5d": 1, "La 4f": 1, "the rest": 3}, "shares_within_0.3_eV_of_the_conduction_band_bottom_percent": {"Ni 3d": 68, "O 2p": 8, "Sn 5s": 7, "La 4f": 6, "La 5d": 3, "Sn 5p": 1, "the rest": 7}, "shares_of_the_highest_filled_state_percent": {"O 2p": 73, "Ni 3d": 23, "La 5d": 1, "La 4f": 1, "the rest": 3}, "shares_of_the_lowest_empty_state_percent": {"Ni 3d": 70, "Sn 5s": 12, "O 2p": 8, "La 4f": 4, "La 5d": 1, "the rest": 6}}, "structure": {"cell": {"a": 5.72, "c": 13.615}, "sites": [["La", "6c", 0, 0, 0.249], ["Ni", "3a", 0, 0, 0], ["Sn", "3b", 0, 0, 0.5], ["O", "18f", 0.0032, 0.4174, 0.2503]], "relaxed_in": "r²SCAN+U (U = 2.4 eV on Ni)", "starting_structure": "a calculated one from the Alexandria database"}, "ground_state": {"method": "r²SCAN+U", "program": "our DFT code", "energy_above_hull_meV_per_atom": 20, "magnetic_order": "antiferromagnetic"}, "notes_on_the_results": {"notes": ["The remaining notes are on the crystal's structure and ground state.", "Another structure of this formula, one from Alexandria in space group P2_1/c, lies 16 meV per atom below the crystal.", "In rougher runs, whose k-points may differ, another magnetic order lies only 0.4 meV per Ni above the one that is given, and has a gap in r²SCAN+U that is about 0.4 eV wider."]}, "run_times": {"this_property": ["Our DFT code, r²SCAN+U single point with density of states (20 atoms, 75 k-points, 700-point k-mesh for the density of states, spin-polarised): 3.0 min on 16 vCPUs (AMD EPYC)."]}}